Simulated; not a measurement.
{"compound": "Co2(C8H17N2)4", "formula": "C32H68Co2N8", "g_per_mol": 682.8, "ligands_with_charges_guessed_from_their_bond_lengths": {"C8H17N2": "CC[N-]C(C)=NC(C)(C)C, bound 2 by 2 N, 2 by 2 N to 2 metal atoms"}, "crystal": "The start is a measured structure (at 193 K, Li et al., 2008, doi:10.1039/b800712h; COD 7003869). As it's used here, it's in P2_1/c and is made of molecules, with 4 C32H68Co2N8 in a primitive cell.", "method": "Plane-wave PAW DFT in VASP 6.6.1, at 520 eV, without spin–orbit coupling. rev-vdW-DF2 relaxed the crystal, with its cell and in its starting symmetry unless a mode at Γ proved clearly unstable, and the free molecule. r²SCAN-D4, r²SCAN+rVV10 and, in all but the dearest crystals, PBE0-D4 are single points on those structures. The compound is taken to stay this crystal and to evaporate whole: melting, other crystal forms, the loss of a ligand and decomposition weren't calculated, so a value doesn't show that it can be sublimed. Each molecule is in a cube that keeps it over 9 Å from its images, with a dipole correction. The crystal's k-mesh is 2×1×1 for its energies, in a primitive cell of 9.7×16.7×22.3 Å, and repeats over at least 10.5 Å for its relaxation. PBE0's exact exchange is cut off at 7 Å in both phases. No other size of molecule was tried in the vapour. Its vibrations weren't calculated, so it has no vapour pressure, and the crystal's stability is untested.", "known_errors": ["In a check against measurements, rev-vdW-DF2 met our marks for enthalpies and temperatures, but missed our mark for changes between like compounds. They're mostly halides, carbonyls, cyclopentadienyls and β-diketonates, with no amide or alkoxide. Some vibrations, single points and gases' shapes were redone after its first scores.", "On 69 measured crystals the enthalpy's mean error was 13% in rev-vdW-DF2, 13% in r²SCAN-D4, 19% in r²SCAN+rVV10 and 11% in PBE0-D4, with biases of +8%, +3%, +17% and +3%. Part of that is the measurements', as two of one compound differ by 13% on average, in the 39 that have several. In rev-vdW-DF2 the change between 92 like pairs was off by 14 kJ/mol (81% of its mean size), with the right sign in 40 of the 53 changes of 10 kJ/mol or more.", "On 29, the kelvins at which a measured pressure is reached were off by 8%, 12%, 8% and 12%, in that order of methods, and the pressures by a mean 1.0, 1.6, 1.0 and 1.7 powers of ten. For the 16 metal-organics, hypothetical packings included, log10 of the calculated pressure over the measured one averaged +1.2, +1.9, +0.1 and +2.4, and 9 M(acac)3's entropies of sublimation were 12 to 20% too high, which r²SCAN+rVV10's high enthalpies offset.", "Hypothetical packings were off by 24% in 25 enthalpies and 15% in 6 temperatures, in rev-vdW-DF2. The worst temperature, ZrBr4's, was off by -44%.", "A second DFT program, our DFT code, repeated 44 early crystals' static energies on the same structures. It differed by a mean 1.5% in r²SCAN+rVV10, but was always lower in rev-vdW-DF2: by 4 to 7% for compounds with carbon, and by up to 18% for halides.", "In small crystals, 680 eV (six tested) or finer grids (five) moved the static energies by 0.6% at most. Another 3 Å on the least vacuum and the mesh's least repeat (eleven) moved them by up to 0.3%, or 2% in SbI3. A larger cell for the vibrations moved six crystals' entropies by up to 1.6%, and their lowest optical modes by up to 7%, but in 39 whose first cell had forces of over 0.04 eV/Å it moved the entropy by up to 6%, and in 17 of those a low mode by 10 to 58%. ", "For a random 30 early molecules of over 35 atoms, a longer search of the gas's shapes, from another seed, gained at most 0.6 kJ/mol (0.3% of the static energy). "], "spin": {"net_unpaired_electrons": "6", "about": "The lowest that was found in r²SCAN, for the molecule in its starting shape. It's held in both phases, with the crystal's molecules parallel. The others may differ in a metal's own spin, and so needn't be a ladder of couplings. The monomer's spin was chosen separately.", "others_in_kJ_per_mol_above_it": {"0 (opposed spins)": 0, "4": 83, "2 (partly opposed)": 86, "8": 313, "0": 411, "10": 649}}, "sublimation": [{"change": "Co2(C8H17N2)4, crystal → Co2(C8H17N2)4, gas", "static_energy_kJ_per_mol": {"rev-vdW-DF2": 177.6, "r²SCAN-D4": 163.4, "r²SCAN+rVV10": 196.5, "PBE0-D4": 156.0, "range": "40.5 kJ/mol, 23% of their mean size"}, "enthalpy_at_298_K_kJ_per_mol_guessed_as_2RT_less": {"rev-vdW-DF2": 172.6, "r²SCAN-D4": 158.4, "r²SCAN+rVV10": 191.5, "PBE0-D4": 151.1, "range": "40.4 kJ/mol, 24% of their mean size"}}, {"change": "1/2 Co2(C8H17N2)4, crystal → CoC16H34N4 (the monomer), gas", "static_energy_kJ_per_mol": {"rev-vdW-DF2": 127.4, "r²SCAN-D4": 120.1, "r²SCAN+rVV10": 141.2, "PBE0-D4": 113.8, "range": "27.4 kJ/mol, 22% of their mean size"}, "enthalpy_at_298_K_kJ_per_mol_guessed_as_2RT_less": {"rev-vdW-DF2": 122.5, "r²SCAN-D4": 115.1, "r²SCAN+rVV10": 136.2, "PBE0-D4": 108.8, "range": "27.4 kJ/mol, 23% of their mean size"}}], "parts_of_the_first_static_energy_kJ_per_mol": {"parting_the_rigid_molecules_in_rev-vdW-DF2": 188.5, "their_relaxing_in_the_gas_in_rev-vdW-DF2": -10.9, "the_D4_term_of_r²SCAN-D4": 115.6, "the_D4_term_of_PBE0-D4": 174.7}, "in_rev-vdW-DF2": {"mean_bonds_Å": {"measured": {"Co–N": 2.058}, "relaxed_crystal": {"Co–N": 2.033}, "gas": {"Co–N": 2.068}}, "crystal": {"density_g_per_cm3": 1.251, "short_contacts_between_molecules_Å": {"H···H": 2.12, "C···H": 2.75, "C···C": 3.58}, "space_group": "P2_1/c", "hall_symbol": "-P 2ybc", "cell_Å_and_degrees": [9.738, 16.693, 22.308, 90.0, 90.849, 90.0], "fractional_sites": "Co 0.9350 0.2089 0.1723; Co 0.7428 0.2785 0.0743; N 0.1227 0.1541 0.1705; N 0.7605 0.3679 0.0160; N 0.9199 0.3255 0.1497; N 0.8270 0.1711 0.0597; N 0.0414 0.2061 0.2545; N 0.5997 0.2761 0.9991; N 0.7973 0.1254 0.1545; N 0.6892 0.3281 0.1515; C 0.1467 0.1685 0.2288; C 0.6604 0.3414 0.9784; C 0.8068 0.1086 0.0958; C 0.8061 0.3650 0.1666; C 0.2801 0.1441 0.2594; C 0.6320 0.3817 0.9188; C 0.8024 0.0246 0.0702; C 0.8176 0.4471 0.1944; C 0.1905 0.0222 0.1274; C 0.7508 0.5163 0.0283; C 0.1290 0.3362 0.0902; C 0.0232 0.1478 0.9922; C 0.0263 0.1786 0.3642; C 0.1712 0.2942 0.3259; C 0.9173 0.2986 0.3166; C 0.3559 0.2678 0.9668; C 0.4846 0.1487 0.0050; C 0.5377 0.2017 0.9039; C 0.6108 0.0245 0.1757; C 0.8483 0.0134 0.2249; C 0.6895 0.1234 0.2512; C 0.4952 0.4268 0.1483; C 0.5468 0.3458 0.2428; C 0.4576 0.2798 0.1502; C 0.2185 0.1124 0.1326; C 0.8325 0.4429 0.0077; C 0.0501 0.3683 0.1437; C 0.8684 0.1594 0.9976; C 0.0422 0.2423 0.3145; C 0.4971 0.2262 0.9680; C 0.7381 0.0705 0.1993; C 0.5511 0.3472 0.1738; H 0.3583 0.1913 0.2546; H 0.3215 0.0894 0.2389; H 0.2669 0.1329 0.3074; H 0.5239 0.3767 0.9048; H 0.6948 0.3537 0.8839; H 0.6589 0.4456 0.9203; H 0.7024 0.0120 0.0482; H 0.8815 0.0173 0.0361; H 0.8207 0.9790 0.1047; H 0.8365 0.4920 0.1591; H 0.9046 0.4506 0.2264; H 0.7239 0.4648 0.2173; H 0.0851 0.0112 0.1106; H 0.2009 0.9924 0.1713; H 0.2634 0.9937 0.0964; H 0.6573 0.5256 0.0005; H 0.8134 0.5712 0.0259; H 0.7176 0.5080 0.0749; H 0.1558 0.2729 0.0973; H 0.2244 0.3705 0.0840; H 0.0657 0.3406 0.0490; H 0.0517 0.1391 0.9450; H 0.0779 0.2007 0.0097; H 0.0591 0.0952 0.0178; H 0.9344 0.1417 0.3550; H 0.0149 0.2069 0.4086; H 0.1155 0.1381 0.3671; H 0.2644 0.2586 0.3341; H 0.1572 0.3328 0.3655; H 0.1883 0.3333 0.2869; H 0.9271 0.3459 0.2826; H 0.9097 0.3272 0.3610; H 0.8210 0.2661 0.3074; H 0.2766 0.2278 0.9477; H 0.3565 0.3230 0.9398; H 0.3262 0.2840 0.0126; H 0.4634 0.1626 0.0522; H 0.4006 0.1109 0.9870; H 0.5809 0.1143 0.0036; H 0.5315 0.2518 0.8719; H 0.6432 0.1778 0.9036; H 0.4681 0.1544 0.8870; H 0.5446 0.0646 0.1486; H 0.5508 0.0031 0.2140; H 0.6356 0.9718 0.1485; H 0.9325 0.0489 0.2450; H 0.8920 0.9743 0.1903; H 0.8043 0.9749 0.2600; H 0.7758 0.1595 0.2685; H 0.6496 0.0859 0.2877; H 0.6075 0.1641 0.2357; H 0.5516 0.4796 0.1651; H 0.5020 0.4262 0.0990; H 0.3863 0.4342 0.1603; H 0.5858 0.2881 0.2597; H 0.6084 0.3934 0.2642; H 0.4401 0.3530 0.2578; H 0.4527 0.2814 0.1009; H 0.3527 0.2858 0.1676; H 0.4997 0.2212 0.1637; H 0.3260 0.1217 0.1477; H 0.2119 0.1392 0.0874; H 0.9288 0.4399 0.0343; H 0.8645 0.4515 0.9605; H 0.1138 0.3611 0.1851; H 0.0330 0.4333 0.1377; H 0.8126 0.1091 0.9760; H 0.8375 0.2135 0.9723"}, "gas": {"Co2(C8H17N2)4": {"search": "The learned potential OrbMol-v2 relaxed 40 shaken starts, with any groups turned, and no other isomer tried. DFT relaxed the shape that it has in the crystal's start, and the potential's lowest. The first ended lower, by 1.2 kJ/mol.", "ligand_atoms_at_bonding_distance": "Co has 4 N; Co has 5 N", "dipole_D_in_r²SCAN": 1.66, "structure_Å": "Co -1.208 -0.640 0.631; Co 1.167 0.056 -0.539; N -2.603 -2.057 0.089; N 2.869 -0.589 -1.191; N 0.619 -1.291 1.180; N -0.196 -0.050 -2.016; N -2.440 -1.288 2.159; N 2.498 1.432 -2.063; N -1.665 0.875 -0.559; N 1.425 0.802 1.331; C -3.113 -2.092 1.318; C 3.307 0.401 -2.020; C -1.321 0.631 -1.840; C 1.365 -0.396 1.894; C -4.296 -2.972 1.659; C 4.585 0.200 -2.815; C -2.152 1.040 -3.040; C 2.099 -0.856 3.129; C -4.183 -2.009 -1.834; C 4.716 -1.558 0.189; C 0.353 -3.577 0.264; C -0.364 -1.963 -3.600; C -3.971 -0.389 3.919; C -2.629 -2.502 4.342; C -1.490 -0.313 4.147; C 3.736 3.534 -2.583; C 1.258 3.339 -2.830; C 2.713 2.173 -4.462; C -2.346 3.279 -0.895; C -4.060 1.517 -0.215; C -2.266 2.231 1.344; C 3.595 1.838 1.972; C 1.463 2.411 3.253; C 1.774 3.136 0.896; C -3.148 -2.800 -1.026; C 3.664 -1.769 -0.909; C 0.797 -2.723 1.446; C 0.194 -0.565 -3.322; C -2.663 -1.146 3.603; C 2.590 2.579 -2.977; C -2.584 1.960 -0.135; C 2.065 2.008 1.894; H -3.967 -4.014 1.806; H -5.024 -2.971 0.836; H -4.811 -2.649 2.568; H 4.976 1.140 -3.211; H 4.403 -0.481 -3.664; H 5.368 -0.258 -2.195; H -1.653 1.836 -3.620; H -2.284 0.183 -3.716; H -3.145 1.394 -2.756; H 2.996 -1.427 2.835; H 1.472 -1.534 3.725; H 2.425 -0.027 3.759; H -3.746 -1.066 -2.191; H -5.060 -1.754 -1.217; H -4.529 -2.588 -2.706; H 5.463 -0.803 -0.102; H 5.247 -2.498 0.411; H 4.237 -1.200 1.111; H -0.717 -3.434 0.066; H 0.540 -4.641 0.476; H 0.910 -3.298 -0.645; H 0.009 -2.345 -4.565; H -0.053 -2.659 -2.806; H -1.465 -1.962 -3.634; H -3.961 0.602 3.441; H -4.082 -0.245 5.006; H -4.862 -0.924 3.559; H -3.500 -3.132 4.124; H -2.603 -2.339 5.432; H -1.722 -3.059 4.057; H -0.545 -0.853 3.995; H -1.616 -0.126 5.225; H -1.415 0.655 3.631; H 3.723 4.434 -3.220; H 4.725 3.064 -2.685; H 3.621 3.853 -1.536; H 1.109 3.671 -1.793; H 1.237 4.222 -3.489; H 0.421 2.677 -3.094; H 3.683 1.723 -4.708; H 1.923 1.451 -4.722; H 2.587 3.061 -5.104; H -1.273 3.527 -0.890; H -2.889 4.096 -0.392; H -2.688 3.255 -1.937; H -4.196 0.586 0.357; H -4.393 1.331 -1.246; H -4.715 2.292 0.216; H -2.430 1.317 1.932; H -2.915 3.027 1.741; H -1.216 2.535 1.459; H 3.903 1.076 2.702; H 3.982 1.547 0.983; H 4.066 2.791 2.263; H 0.370 2.503 3.169; H 1.680 1.701 4.063; H 1.866 3.390 3.557; H 2.154 2.846 -0.093; H 2.255 4.073 1.218; H 0.690 3.307 0.809; H -3.592 -3.761 -0.700; H -2.310 -3.068 -1.692; H 2.974 -2.565 -0.584; H 4.158 -2.154 -1.823; H 0.217 -3.020 2.345; H 1.859 -2.941 1.664; H -0.096 0.125 -4.137; H 1.294 -0.610 -3.335"}, "CoC16H34N4 (the monomer)": {"search": "The learned potential OrbMol-v2 relaxed 56 shaken starts, with its groups turned and its ligands swung about the metal. DFT relaxed the shape that it has in the crystal's start, and the potential's lowest. The second ended lower, by 2.5 kJ/mol. A longer search with the potential, from another seed, then proposed a form. DFT relaxed that, which gained under 0.3 kJ/mol, if anything.", "net_unpaired_electrons": 3, "ligand_atoms_at_bonding_distance": "Co has 4 N", "dipole_D_in_r²SCAN": 0.12, "structure_Å": "Co -0.194 -0.086 0.357; N -0.540 1.585 1.380; N -0.493 -2.046 0.528; N 1.411 1.097 0.521; N -1.004 -0.915 -1.273; C 0.722 2.002 1.224; C -1.002 -2.127 -0.708; C 1.194 3.315 1.790; C -1.468 -3.437 -1.284; C -2.879 1.588 2.056; C 0.289 -2.744 2.725; C 3.034 -0.171 -0.695; C 3.097 2.318 -0.836; C 3.769 1.126 1.306; C -0.633 -1.219 -3.712; C -2.961 -0.765 -2.797; C -1.193 0.992 -2.703; C -1.551 2.334 2.092; C -0.347 -3.181 1.411; C 2.811 1.127 0.099; C -1.451 -0.520 -2.608; H 0.605 4.140 1.355; H 1.017 3.336 2.878; H 2.254 3.509 1.606; H -2.235 -3.880 -0.628; H -0.627 -4.150 -1.315; H -1.882 -3.343 -2.291; H -3.659 2.145 2.597; H -3.209 1.441 1.016; H -2.773 0.594 2.517; H -0.333 -1.980 3.217; H 1.281 -2.301 2.543; H 0.405 -3.597 3.410; H 2.822 -1.046 -0.061; H 4.072 -0.235 -1.055; H 2.354 -0.211 -1.560; H 2.994 3.286 -0.326; H 2.394 2.304 -1.684; H 4.122 2.257 -1.236; H 3.689 2.044 1.905; H 4.814 1.035 0.968; H 3.541 0.270 1.960; H 0.441 -1.039 -3.550; H -0.905 -0.821 -4.703; H -0.797 -2.306 -3.731; H -3.218 -1.834 -2.773; H -3.299 -0.359 -3.764; H -3.522 -0.262 -1.994; H -1.751 1.524 -1.917; H -1.504 1.381 -3.685; H -0.123 1.206 -2.559; H -1.253 2.501 3.149; H -1.686 3.343 1.647; H 0.281 -3.970 0.945; H -1.330 -3.654 1.620"}}}, "run_times": ["r²SCAN single point on a molecule, to choose its spin, in VASP, 7 runs (110 atoms): 299 to 1,281 s each on 32 vCPUs (AMD EPYC, Intel Xeon).", "rev-vdW-DF2 relaxation of a crystal and its cell in VASP, 3 runs (440 atoms): 11,918 to 14,134 s each on 32 vCPUs (AMD EPYC, Intel Xeon).", "single points on a crystal, up to r²SCAN+rVV10, in VASP (440 atoms): 6,322 s on 32 vCPUs (Intel Xeon).", "single points on a crystal, up to PBE0, in VASP (440 atoms): 42,295 s on 32 vCPUs (Intel Xeon).", "rev-vdW-DF2 single point on a molecule in its crystal's shape, in VASP (110 atoms): 3,586 s on 32 vCPUs (AMD EPYC).", "a search of a molecule's shapes, with the learned potential OrbMol-v2, 3 runs (55 to 110 atoms): 441 to 746 s each on 8 vCPUs (Intel Xeon).", "rev-vdW-DF2 relaxation of a molecule in VASP, 2 runs (110 atoms): 2,431 to 11,562 s each on 32 vCPUs (AMD EPYC).", "single points on a molecule, up to r²SCAN+rVV10, in VASP (110 atoms): 4,720 s on 32 vCPUs (AMD EPYC).", "single points on a molecule, up to PBE0, in VASP (110 atoms): 13,827 s on 32 vCPUs (AMD EPYC).", "r²SCAN single point on a molecule, to choose its spin, in VASP, 3 runs (55 atoms): 182 to 317 s each on 16 vCPUs (AMD EPYC).", "rev-vdW-DF2 relaxation of a molecule in VASP, 3 runs (55 atoms): 1,391 to 3,162 s each on 16 vCPUs (AMD EPYC).", "single points on a molecule, up to r²SCAN+rVV10, in VASP (55 atoms): 988 s on 16 vCPUs (AMD EPYC).", "single points on a molecule, up to PBE0, in VASP (55 atoms): 1,024 s on 16 vCPUs (AMD EPYC)."]}